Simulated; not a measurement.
{"material": "amorphous Zr₆₄Ti₃₆ oxide", "nominal_atomic_percent": {"O": 66.67, "Ti": 12.0, "Zr": 21.33}, "how_its_cells_were_made": "The learned potential PET-MAD-S 1.6 cooled 6 melts of about 100 atoms (starting temperature 3500 to 4100 K) at 78 to 250 K/ps, with its pressure corrected to DFT's, to 45% of their starting temperature, and then to 300 K in a few ps. VASP, in r²SCAN+rVV10 without spin, then relaxed each glass's atoms and volume at 0 K. Springs kept the hot anions from pairing. So fast a quench leaves more disorder than a real glass has, and the composition may really crystallise or unmix.", "cell": "Number 2 of 6. One cell's values scatter about the glass's.", "atoms_in_the_cell": {"O": 66, "Ti": 12, "Zr": 21}, "structure": {"method": "A learned potential's quench, last relaxed in r²SCAN+rVV10 by our DFT code.", "cubic_cell_side_angstrom": 10.622, "positions_angstrom": {"O": [[0.2, 9.47, 8.47], [7.79, 2.74, 10.46], [5.64, 8.3, 7.61], [8.35, 10.37, 7.88], [4.11, 2.21, 5.96], [5.91, 0.43, 8.99], [1.0, 2.05, 6.27], [6.6, 2.32, 7.48], [8.48, 1.13, 2.28], [7.61, 5.3, 7.04], [5.18, 3.35, 0.6], [4.1, 3.55, 8.5], [2.6, 2.74, 4.05], [3.14, 0.31, 7.26], [3.56, 4.7, 2.84], [7.31, 8.72, 10.42], [5.1, 6.12, 4.21], [0.34, 6.89, 8.76], [9.26, 9.09, 2.8], [4.74, 8.78, 10.18], [8.27, 7.91, 8.07], [5.46, 1.7, 3.42], [8.93, 0.21, 10.24], [2.63, 7.08, 6.57], [2.05, 9.55, 0.37], [1.7, 4.38, 7.97], [7.08, 7.56, 5.44], [8.79, 9.38, 5.21], [0.99, 9.27, 5.91], [2.58, 8.73, 8.36], [2.72, 4.21, 0.36], [1.26, 5.94, 3.88], [5.03, 5.87, 7.89], [6.09, 3.96, 5.63], [0.95, 1.72, 8.95], [6.18, 4.08, 3.12], [0.29, 4.13, 0.82], [3.6, 4.97, 5.72], [3.0, 0.16, 4.19], [9.37, 5.97, 1.49], [3.96, 8.48, 4.8], [6.73, 9.42, 3.08], [2.97, 6.16, 9.33], [9.13, 2.39, 7.74], [3.73, 7.23, 2.16], [5.07, 6.19, 0.07], [9.78, 8.61, 0.39], [8.55, 2.04, 4.84], [5.59, 10.26, 5.87], [10.44, 6.84, 6.24], [7.1, 4.93, 1.19], [9.43, 6.84, 3.75], [10.03, 4.43, 9.07], [10.02, 4.37, 6.46], [1.65, 1.76, 1.74], [0.12, 3.64, 3.68], [0.25, 0.63, 3.83], [8.66, 3.5, 2.26], [1.37, 6.76, 0.75], [3.63, 0.94, 9.8], [1.15, 8.81, 3.13], [4.1, 10.31, 1.88], [7.02, 6.85, 2.77], [8.49, 4.8, 4.58], [6.39, 0.62, 0.93], [7.96, 5.91, 9.58]], "Ti": [[1.03, 7.99, 7.35], [9.6, 2.14, 3.45], [4.94, 10.55, 0.0], [0.34, 2.91, 7.72], [7.89, 8.14, 3.87], [4.3, 4.4, 10.13], [10.34, 5.43, 4.87], [2.49, 1.52, 5.38], [8.21, 5.33, 2.83], [9.19, 9.19, 9.29], [10.55, 9.6, 4.47], [3.22, 5.38, 7.48]], "Zr": [[1.73, 3.68, 2.29], [8.85, 4.43, 0.18], [5.37, 5.73, 2.13], [5.06, 10.41, 3.77], [3.14, 6.68, 4.2], [4.58, 3.5, 4.32], [4.67, 1.72, 7.9], [8.12, 10.01, 1.33], [1.19, 5.21, 9.93], [2.11, 10.55, 2.28], [7.79, 1.41, 8.93], [6.44, 7.31, 9.39], [3.19, 7.63, 0.23], [3.92, 9.03, 6.73], [9.32, 5.97, 7.86], [7.27, 9.29, 6.64], [5.94, 5.89, 6.09], [10.53, 7.56, 1.92], [7.99, 3.38, 6.24], [6.8, 2.59, 1.76], [1.9, 10.58, 9.14]]}}, "density": {"method": "The volume that VASP's r²SCAN+rVV10 gave after the learned potential's quench.", "known_error": "It was 4% from the measured density (root mean square) in 45 oxide glasses and dense films.", "g_per_cm3": 4.91}, "thermal_conductivity": {"method": "Calculated by the harmonic theory of Allen and Feldman, in r²SCAN+rVV10 without spin, by our plane-wave PAW DFT code. That relaxed the cell's atoms again at its volume, to 0.003 eV/Å, and found its force constants by perturbation theory, at 500 eV and Γ. They were interpolated to 4×4×4 wavevectors, with the long-ranged forces of the Born charges. A mode's diffusivity sums its couplings to the others by the heat flux, and we gave that sum's delta function a Gaussian's standard deviation of 1.2 meV, which is four spacings of the lower half of the modes. The modes have Bose–Einstein statistics, and the structure is frozen at every temperature. Anharmonicity, the long free paths of sound waves, any electrons' heat and a film's interfaces are left out.", "known_error": "It usually reads low, and it failed its check on films. For about 55 bulk oxide glasses at room temperature, it gave a median 0.8 of the measured value, and 0.65 to 1.1 for eight in ten. About a quarter of those were measured as diffusivities, which we multiplied by our own heat capacities. For 19 oxide and nitride films the median was 0.8 too, but that range was 0.5 to 1.6, and it predicted the changes between one laboratory's films no better than assuming none. In–Zn and In–Ga–Zn oxides read 0.45 to 0.75, and no oxide of Hf or Zr could be checked. Other temperatures are nearly unchecked, and the cold values can be much lower still, as Si₃N₄'s was at 100 K.", "at_300_k_w_per_m_k": 1.08, "along_x_y_and_z_at_300_k_w_per_m_k": [1.11, 1.01, 1.13], "by_temperature_w_per_m_k": {"100 K": 0.5, "150 K": 0.726, "200 K": 0.888, "250 K": 1.0, "300 K": 1.08, "400 K": 1.19, "500 K": 1.24, "600 K": 1.28}}, "dielectric_response": {"method": "Perturbation theory in r²SCAN+rVV10 by our DFT code, on a shifted 2×2×2 mesh, with the ions' part from the harmonic modes at Γ. One soft mode can dominate that part in a cell.", "known_error": "These weren't themselves checked against measurements. In 356 oxide cells both constants were a median 2% above those of a method in VASP, whose static constant erred by about 25% against measured oxides. That one was 1.6 to 1.8 times too high for five of nine films with much La or Zr, and only 0.4 to 0.6 of the four highest measured constants, those of Nb₂O₅, SrTa₂O₆, LaLuO₃ and a bismuth borate.", "electronic_dielectric_constant": 5.01, "static_dielectric_constant": 27.6, "mean_born_charges_e": {"O": -2.62, "Ti": 5.02, "Zr": 5.36}}, "notes_on_the_results": {"remarks": ["1 of the 6 melts showed Bragg peaks at first, and ended amorphous only when cooled again, faster."]}, "run_times": ["r²SCAN+rVV10 relaxation, perturbation theory with a field and Allen–Feldman sums in our DFT code (99 atoms): 533 s on 16 vCPUs (AMD EPYC)."]}